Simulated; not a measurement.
{"film": "CoSi", "face": "CoSi(100)", "precursor": "Co(CO)3(NO)", "co_reactants": ["SiH4"], "about": "A calculated cycle of thermal atomic layer deposition (ALD), in growth on one face of the film itself, so it says nothing of nucleation on another material. Its values are calculated, and use a measurement only where they say so. The precursor and the process may never have been tried, and volatility wasn't calculated. * marks an adsorbed species, (g) a gas and (s) a solid. Formulas show which atoms are joined, and no multiple bonds.", "caveat": "In rev-vdW-DF2's tests of this slab with Cl, CO and an adatom, a finer k-mesh than the energies' moved an energy of adsorption by up to 0.008 eV (0.5%), a wider cell (where the site was the same) by 0.005 eV (0.3%), and more held layers by 0.01 eV (0.7%), where the percentages are of those energies' mean size. The clean slab has no moment in rev-vdW-DF2, but r²SCAN+rVV10 has a magnetic state that is 20 meV an atom lower, which isn't used.", "series": ["Thermal ALD on CoSi(100) with SiH4, in which the metal's precursor changes", "Thermal ALD on CoSi(100) from Co(CO)3(NO), in which the co-reactant changes", "Thermal ALD from Co(CO)3(NO) and SiH4, in which the film or its face changes"], "conditions": "Co(CO)3(NO) at 10 Pa for 2 s, then SiH4 at 100 Pa for 10 s, each followed by 5 s in vacuum.", "method": {"slab": "The slab was cut from the crystal at rev-vdW-DF2's lattice (a = 4.419 Å), and is 7.5 Å thick, with its lowest 50% of atoms held and Co and Si outermost. In rev-vdW-DF2 it had the lowest surface energy, by only 1 to 3%, of 29 endings of 6 low-index faces that aren't polar, each in its smallest cell, at chemical potentials midway between those of the film's equilibria with its two neighbouring solids.", "dft": "Plane-wave PAW DFT in our DFT code. Each adsorbed fragment and each step was calculated alone on a slab about 11 to 14 Å wide. Learned potentials proposed poses and paths, and rev-vdW-DF2 gave the structures and the adsorbates' harmonic vibrations. r²SCAN+rVV10, optB88-vdW and RPBE are single points on those. optB88-vdW is close kin to rev-vdW-DF2, so their agreement shows little. RPBE has no dispersion, and can leave a molecule unbound on those structures, which acts as a false barrier to its landing, so its kinetics means little for bulky precursors. r²SCAN+rVV10 would make this slab a magnet, so for states with a moment it ran without spin, and rev-vdW-DF2's change with spin was added. ", "network": "The steps were listed by rule: the loss of each ligand, the scissions of small fragments, chosen transfers of H and of ligands, and the ways to volatile products. A step outside that list may be faster. A metal complex or silane that any of our cycles doses is taken only in the pose in which it lands, even where a step makes it on the face. Some have a form that is lower by 0.2 to about 2 eV, so such a step can be far too slow. No step here joins C* to C2*, which can matter. ", "rates": "Harmonic transition-state theory, on the adsorbates' own modes less a saddle's lowest, with those under 50 cm⁻¹ raised to that, and ideal gases with their full entropy. There's no tunnelling, and equivalent paths count once. Diffusion and a molecule's landing in its adsorbed state are assumed to have no barrier. An atom joins or leaves a solid, with no barrier, as a bare adatom. On a flat face a lone one usually lies well above the solid, so the last ligand may leave more easily at a real step or island. A metal atom can also do so with one of the face's O, as at a kink, and in a further run with one halogen. Either can give etching, which may or may not be real. Where DFT's layers of a compound film's own elements, or of Al or Zn, gather into islands, atoms also pass straight between those and the solids, which can speed etching as well as growth, though a step's values are a lone adatom's. Other atoms first have to leave theirs.", "simulation": "Our own mean-field rate equations, with 15 sites a nm² and nothing fitted to measurements, ran from the clean face for up to 100 cycles. Residues can go on building up for thousands, so even a growth that isn't marked as still changing may later fall, or stop. By-products never return, one with a metal, Si or B but no C or H leaves no faster than its vapour pressure in that functional allows (where it isn't also a reactant, and the calculated solids and 100 Pa of O2 can make it up; RPBE's is often many powers of ten above the others', and can give false etching), and the face keeps its structure. In a cycle, residues stay on top and block the face, and a solid that their chemical potentials favour is only noted. The precursor was also run by itself, on the steps that all its cycles on this face share, and once more with its metal's carbides, nitrides, oxides and phosphides free to grow and one atomic layer of the film within reach. Any carbon of its own can also become graphite, with no barrier, in a third such run, and in no other. In those three its own O, and its N except on a nitride, are crowded as its other fragments are. No other solid has a surface of its own, so the model can miss the growth of an oxide that ends a real window. The cycles ended sooner only where they repeated exactly, or were very slow to integrate. Any others are marked as still changing if their deposit varied by over 5% plus 0.005 atoms a nm² in the last 30, unless they swing. A swing's mean can depend on the time steps. The metal and each calculated compound of the film's two elements can grow, with no barrier to nucleation or to mixing, though a bare metal atom reaches a compound only through its pure solid, and one atomic layer of the earlier film can react in each cycle, or in the whole of a reactant's run by itself. Many windows rest on that depth. Si or B that nothing takes up stays adsorbed, so its dose limits itself by assumption. Bare foreign adatoms that are under 1e-20 a site name no solid, unless the face also holds islands of them, or bare carbon chains.", "crowding": "A fragment's binding weakens as in DFT's layers of it, or of one with the same two or more atoms other than H, and steeply beyond the densest, which a small cell can make too sharp for a large ligand. Any other, and NH3, is raised by the layer's spreading pressure times its van der Waals footprint, and if it's volatile by at most its binding. Any attraction in DFT's layers is left out, unless single atoms gather into islands. A gas with a calculated vapour pressure counts as volatile above 1e-4 Pa, a sharp switch that can itself start or stop the growth. Only this cycle's own layers lend their curves, so another cycle on this face may crowd the same fragment differently. A molecule that may lie on top of the layer takes almost no room, so one that evaporates slowly can pile up past a layer. A metal complex's saddle is raised as its reactants are, and any other by the mean of its two sides. There are no hydrogen bonds between unlike species, so NH3 and H2O are hindered too much. In 5678 of our rev-vdW-DF2 calculations of a fragment or a saddle in a layer of another, made after this rule was chosen, the mean rise was 0.52 eV, and 0.80 eV by this rule, whose mean error was 0.50 eV (77% of the rises' mean size). 40% of those layers were of O, CO, Cl or F, and 75% on pure metals. A full layer can jam, since a step's products need their whole size in it, which can give a false lack of growth. Growth can be very sensitive to those sizes: making one residue 7% smaller cut one cycle's a hundredfold, and giving fragments that differ only in H their own sizes, in place of one, moved some onsets by over 200 K, in several functionals alike. The model also assumes that H crowds only H, that bare metal atoms crowd only each other, that a co-reactant's own O, N, halogen, Si, B, Al or Zn species crowd only each other (but for O beside a halide or oxide precursor), and that all the rest crowd each other. In DFT's layers those groups do crowd each other. The assumption stands in for a real layer's defects and for reactions on top of it, so the groups' amounts can add up to more than a real face holds. One further run has a single group."}, "checks_against_measurements": ["This model missed our pass mark against published processes (70% of each outcome right, and temperatures within 50 K, better than guessing their median and 75% in order). So did an earlier version, whose cases guided its changes. It ran at its own doses, on flat faces, and is fitted to no case, but wasn't built blind to any. Growth counted, self-limited or not, at any temperature that the paper tried, unless one foreign solid stayed favoured. The figures are rev-vdW-DF2's. Its new cases are too few for a pass. Of 6 processes that grew the metal, it grew it in 3, but all of those are just old cases with one more dose. In 6 that grew an oxide or a nitride, it grew no metal, but nothing else either. For 7 precursors, its temperatures of decomposition were a mean 219 K from the published ones (42% of the absolute temperature; +162 K with its sign), or 120 K (23%; +40 K) if their carbon can become graphite, against 85 K for guessing their median. Many of the published ones are only upper bounds, and one is disputed. On the old cases, which are no test of the changes, it grew the metal in 19 of the 24 that did (RPBE in 4, and rev-vdW-DF2 in 2 if every adsorbate crowds every other), and wrongly in 3 of the 11 that didn't. It was off by 78 K (16%; +58 K) in 18 lowest reported temperatures of growth, against 47 K for guessing, and by 267 K (50%; +255 K) in 8 of decomposition, or 126 K (24%; +37 K) with graphite, against 86 K. Temperatures outside 50 to 650 °C count as those ends, and without graphite 9 of the 15 precursors didn't decompose below 650 °C. Most of the processes that grew the metal burn the ligands of Ru, Rh or Ir, and none confirms the model's growth from a chloride, or of a silicide or an aluminide.", "Against the tabulated enthalpies of 26 whole reactions of 12 precursors (halides, carbonyls and RuO₄), for each molecule of precursor, the mean absolute error was 1.57 eV (47% of the mean size) in rev-vdW-DF2, 1.59 (47%) in r²SCAN+rVV10, 1.94 (57%) in optB88-vdW and 1.76 (52%) in RPBE. Every one was too far uphill in every method, so the methods' spread doesn't show this error. VASP repeated three of them in all but RPBE, and was a further 0.05 to 0.36 eV uphill (2% to 13% of the error). In rev-vdW-DF2, 93 differences between them of over 0.3 eV (5.1 on average) were 15% off, and 95% had the right sign. So rev-vdW-DF2 missed our pass mark (0.5 eV and 15%). For 3 that burn two precursors' ligands, the mean absolute error was 5.53 eV (8.9% of the mean size) in rev-vdW-DF2, 4.46 (7.1%) in r²SCAN+rVV10, 5.67 (9.1%) in optB88-vdW and 4.88 (7.8%) in RPBE. So rev-vdW-DF2 missed our pass mark (the same).", "Against 15 barriers of small molecules on Ru, Rh, Ir and NiAl, derived from measurements (three are those of functionals that match molecular beams, one of them RPBE), the mean absolute error was 0.41 eV (46% of the mean size) in rev-vdW-DF2, 0.50 (55%) in r²SCAN+rVV10, 0.35 (39%) in optB88-vdW and 0.16 (18%) in RPBE. On average rev-vdW-DF2 put the 7 from the gas 0.56 eV (77%) too low, the 5 splittings on the surface 0.29 eV (31%) too low and the 3 recombinations 0.28 eV (22%) too high. In rev-vdW-DF2, 29 differences between them of over 0.2 eV (0.87 on average) were 58% off, and 86% had the right sign. So rev-vdW-DF2 missed our pass mark (0.2 eV and 25%, with differences under 50% off and 85% right in sign). RPBE met it. Trends between faces are barely tested. No measured case had a halogen, a precursor or a large ligand, or was on Mo or a silicide.", "Against 9 binding energies of H, O and small molecules on Ru, Rh and Ir, derived from measurements, the mean absolute error was 0.33 eV (29% of the mean size) in rev-vdW-DF2, 0.49 (43%) in r²SCAN+rVV10, 0.33 (29%) in optB88-vdW and 0.29 (25%) in RPBE. In rev-vdW-DF2, all of them were too strong. RPBE's error is mostly that of NH₃ and two alkanes, which it binds too weakly or not at all. In rev-vdW-DF2, 7 differences between them of over 0.2 eV (0.61 on average) were 25% off, and 100% had the right sign. So rev-vdW-DF2 missed our pass mark (0.2 eV and 25%, with differences under 50% off and 85% right in sign). Trends between faces are barely tested. No measured case had a halogen, a precursor or a large ligand, or was on Mo or a compound."], "this_network": {"fragments": 52, "steps": {"with a saddle": 70, "with no saddle on their lowest proposed path": 4, "with an estimated top": 2}, "layers": 20}, "how_steps_are_given": "All are for the bare face, and count from reactants that lie apart, so crowding changes them. A rate is the constant times each reactant's coverage, and a landing's is for one site at its dose's pressure. The lists of fastest steps rank only scissions, chosen transfers and desorption, and not additions or most other reverse steps, which may be faster.", "cycle": {"simulation": "rev-vdW-DF2's at 250 °C", "its last cycle's balance for each Co atom, to two figures, without traces but with side reactions, which an endless supply of gas can make huge": "Co(CO)3(NO)(g) + 2 SiH4(g) → CoSi2(s) + 3 CO(g) + 4 H2(g) + 0.98 NO(g)", "route": "One closed route along that cycle's net flows, for one unit of CoSi2. Others run beside it, so its net reaction needn't be the balance.", "net": {"reaction": "Co(CO)3(NO)(g) + 2 SiH4(g) → CoSi2(s) + 3 CO(g) + 4 H2(g) + NO(g)", "electronic energy, and free energy at 200, 300 and 400 °C with each gas at 1 bar, in eV": {"rev-vdW-DF2": [2.07, -1.14, -1.75, -2.35], "r²SCAN+rVV10": [1.99, -1.22, -1.82, -2.43], "optB88-vdW": [2.29, -0.93, -1.53, -2.13], "RPBE": [2.27, -0.95, -1.55, -2.15]}, "by_other_methods": {"about": "Enthalpy at 298 K, partly from measurement. The gases and the solid's free atoms are in each method, in Gaussians, with rev-vdW-DF2's vibrations. The atoms condense by their elements' measured enthalpies of sublimation (CRC Handbook, 2000), and a compound forms from its elements in rev-vdW-DF2. It has no spin–orbit coupling, whose lowering of a heavy atom would put deposition further downhill. No rate or simulation uses it. Against the tabulated enthalpies of 12 reductions of gaseous halides and oxides by H₂, the mean absolute error was 0.46 eV (20% of the mean size) in ωB97M-V, 0.55 (23%) in ωB97M(2) and 0.35 (15%) in CCSD(T). So ωB97M-V missed our pass mark (0.5 eV and 15%). On the 26 reactions by which the slabs' methods were checked, the mean absolute error was 0.72 eV (21% of the mean size) in ωB97M-V, 0.85 (25%) in ωB97M(2) and 0.32 (9.4%) in CCSD(T). On the 3 that burn ligands, the mean absolute error was 1.68 eV (2.7% of the mean size) in ωB97M-V, 1.68 (2.7%) in ωB97M(2) and 0.32 (2.1%) in CCSD(T) (on the 1 that gave a value). No scored case had Rh or Ir. The double hybrid ωB97M(2) can break down on Ni and Co complexes: it gives 4.0 eV for Ni(CO)4 → Ni + 4 CO, over twice CCSD(T)'s 1.9. No scored case had Co.", "enthalpy_at_25_°C_eV": {"ωB97M-V": -1.21, "ωB97M(2)": 2.5}}}, "doses": [{"dose": "Co(CO)3(NO)", "sum": "Co(CO)3(NO)(g) + Si* → CoSi(s) + 3 CO(g) + NO(g)", "steps": [{"step": "Co(CO)3(NO)(g) → Co(CO)3(NO)*", "rev-vdW-DF2": [-1.92, 0.0, 3.8, 3.7, 3.7], "r²SCAN+rVV10": [-2.33, 0.0, 3.8, 3.7, 3.7], "optB88-vdW": [-1.93, 0.0, 3.8, 3.7, 3.7], "RPBE": [-0.34, 0.0, 0.9, 0.4, 0.2]}, {"step": "Co(CO)3(NO)* → Co(CO)2(NO)* + CO*", "note": "Its top isn't a converged saddle, but is held where a learned potential's was.", "rev-vdW-DF2": [-2.05, 0.0, 13.0, 13.1, 13.1], "r²SCAN+rVV10": [-2.02, 0.0, 13.0, 13.1, 13.1], "optB88-vdW": [-1.99, 0.0, 13.0, 13.1, 13.1], "RPBE": [-2.31, 0.0, 13.0, 13.1, 13.1], "log10_prefactor": 13.1}, {"step": "Co(CO)2(NO)* → Co(CO)(NO)* + CO*", "rev-vdW-DF2": [-0.51, 0.1, 11.8, 12.0, 12.1], "r²SCAN+rVV10": [-0.61, 0.08, 12.0, 12.1, 12.3], "optB88-vdW": [-0.52, 0.1, 11.8, 12.0, 12.1], "RPBE": [-0.57, 0.07, 12.1, 12.2, 12.3], "bonds_at_the_saddle": "Co–C 2.35 Å", "log10_prefactor": 12.9}, {"step": "Co(CO)(NO)* → Co(NO)* + CO*", "rev-vdW-DF2": [0.1, 0.39, 9.2, 10.0, 10.5], "r²SCAN+rVV10": [0.08, 0.45, 8.6, 9.4, 10.0], "optB88-vdW": [0.12, 0.4, 9.2, 9.9, 10.4], "RPBE": [0.1, 0.3, 10.3, 10.8, 11.2], "bonds_at_the_saddle": "Co–C 3.05 Å", "log10_prefactor": 13.4}, {"step": "Co(NO)* → Co* + NO*", "rev-vdW-DF2": [0.57, 0.75, 4.9, 6.3, 7.2], "r²SCAN+rVV10": [0.69, 0.84, 3.9, 5.5, 6.6], "optB88-vdW": [0.56, 0.72, 5.2, 6.5, 7.4], "RPBE": [0.36, 0.66, 5.8, 7.0, 7.9], "bonds_at_the_saddle": "Co–O 2.57 Å", "log10_prefactor": 12.8}, {"step": "CO* → CO(g)", "times": "3", "rev-vdW-DF2": [2.08, 2.08, -5.6, -1.9, 0.6], "r²SCAN+rVV10": [2.26, 2.26, -7.5, -3.5, -0.7], "optB88-vdW": [2.04, 2.04, -5.2, -1.6, 0.9], "RPBE": [1.72, 1.72, -1.7, 1.3, 3.4], "log10_prefactor": 16.4}, {"step": "NO* → NO(g)", "rev-vdW-DF2": [2.54, 2.54, -10.1, -5.6, -2.5], "r²SCAN+rVV10": [2.53, 2.53, -10.1, -5.6, -2.4], "optB88-vdW": [2.47, 2.47, -9.5, -5.1, -2.0], "RPBE": [2.09, 2.09, -5.4, -1.7, 0.9], "log10_prefactor": 16.7}, {"step": "Co* → Co(s)", "note": "r²SCAN+rVV10's energy is left out, since the adatom's borrowed change with spin wouldn't cancel against the solid's own. That functional's simulation still uses it.", "reaction_energy_eV": {"rev-vdW-DF2": -1.12, "optB88-vdW": -1.08, "RPBE": -0.96}}, {"step": "1/2 Co(s) + Si* → 1/2 CoSi2(s)", "times": "2", "reaction_energy_eV": {"rev-vdW-DF2": -0.59, "r²SCAN+rVV10": -0.55, "optB88-vdW": -0.58, "RPBE": -0.57}}, {"step": "CoSi2(s) → CoSi(s) + Si*", "reaction_energy_eV": {"rev-vdW-DF2": 0.09, "r²SCAN+rVV10": 0.16, "optB88-vdW": 0.17, "RPBE": 0.09}}]}, {"dose": "SiH4", "sum": "CoSi(s) + 2 SiH4(g) → CoSi2(s) + 4 H2(g) + Si*", "steps": [{"step": "SiH4(g) → SiH4*", "times": "2", "rev-vdW-DF2": [-1.07, 0.0, 5.2, 5.1, 5.1], "r²SCAN+rVV10": [-1.32, 0.0, 5.2, 5.1, 5.1], "optB88-vdW": [-0.95, 0.0, 5.2, 5.1, 5.1], "RPBE": [-0.51, 0.0, 5.2, 5.1, 5.1]}, {"step": "SiH4* → SiH3* + H*, with no saddle by assumption", "times": "2", "note": "Many starts of SiH4* fell apart as they relaxed on the learned potential PET-MAD, so the simulation lets it split and rejoin with no saddle, beside any path that has one. DFT didn't test that.", "reaction_energy_eV": {"rev-vdW-DF2": -0.36, "r²SCAN+rVV10": -0.41, "optB88-vdW": -0.27, "RPBE": -0.25}}, {"step": "SiH3* → SiH2* + H*", "times": "2", "rev-vdW-DF2": [0.04, 0.2, 11.6, 11.9, 12.1], "r²SCAN+rVV10": [-0.02, 0.16, 12.1, 12.3, 12.5], "optB88-vdW": [0.09, 0.25, 11.1, 11.5, 11.8], "RPBE": [0.06, 0.18, 11.8, 12.1, 12.3], "bonds_at_the_saddle": "Si–H 2.28 Å", "log10_prefactor": 13.7}, {"step": "SiH2* → SiH* + H*", "times": "2", "rev-vdW-DF2": [0.24, 0.24, 11.4, 11.8, 12.0], "r²SCAN+rVV10": [0.4, 0.4, 9.8, 10.5, 11.0], "optB88-vdW": [0.25, 0.25, 11.4, 11.8, 12.0], "RPBE": [0.24, 0.24, 11.3, 11.7, 11.9], "bonds_at_the_saddle": "Si–H 2.51 Å", "log10_prefactor": 13.9}, {"step": "SiH* → Si* + H*", "times": "2", "rev-vdW-DF2": [-0.04, 0.01, 12.9, 12.9, 13.0], "r²SCAN+rVV10": [-0.05, 0.0, 13.0, 13.1, 13.1], "optB88-vdW": [-0.04, 0.03, 12.7, 12.8, 12.8], "RPBE": [-0.05, 0.02, 12.9, 12.9, 13.0], "bonds_at_the_saddle": "Si–H 2.17 Å", "log10_prefactor": 13.1}, {"step": "CoSi(s) + Si* → CoSi2(s)", "reaction_energy_eV": {"rev-vdW-DF2": -0.09, "r²SCAN+rVV10": -0.16, "optB88-vdW": -0.17, "RPBE": -0.09}}, {"step": "2 H* → H2*", "times": "4", "rev-vdW-DF2": [-0.21, 0.22, 11.6, 12.0, 12.3], "r²SCAN+rVV10": [-0.26, 0.16, 12.2, 12.5, 12.7], "optB88-vdW": [-0.2, 0.26, 11.1, 11.6, 11.9], "RPBE": [-0.21, 0.26, 11.1, 11.6, 11.9], "bonds_at_the_saddle": "H–H 1.97 Å", "log10_prefactor": 13.9}, {"step": "H2* → H2(g)", "times": "4", "rev-vdW-DF2": [0.66, 0.66, 8.5, 9.6, 10.3], "r²SCAN+rVV10": [0.83, 0.83, 6.6, 8.0, 9.0], "optB88-vdW": [0.59, 0.59, 9.2, 10.2, 10.8], "RPBE": [0.44, 0.44, 10.8, 11.5, 11.9], "log10_prefactor": 15.3}]}]}, "competing_reactions": {"fastest_steps_of_each_reactant_and_ligand": {"Co(CO)3(NO)*": [{"step": "Co(CO)3(NO)* → Co(CO)3* + NO*", "note": "Its top isn't a converged saddle, but is held where a learned potential's was.", "rev-vdW-DF2": [-1.47, 0.0, 13.0, 13.1, 13.1], "r²SCAN+rVV10": [-1.44, 0.0, 13.0, 13.1, 13.1], "optB88-vdW": [-1.39, 0.0, 13.0, 13.1, 13.1], "RPBE": [-1.76, 0.0, 13.0, 13.1, 13.1], "log10_prefactor": 13.1}, {"step": "Co(CO)3(NO)* → Co(CO)2(NO)* + CO*", "values": "as above"}, {"step": "Co(CO)3(NO)* → Co(CO)3(NO)(g)", "rev-vdW-DF2": [1.92, 1.92, -1.0, 2.5, 4.9], "r²SCAN+rVV10": [2.33, 2.33, -5.4, -1.1, 1.8], "optB88-vdW": [1.93, 1.93, -1.1, 2.3, 4.8], "RPBE": [0.34, 0.34, 13.0, 13.1, 13.1], "log10_prefactor": 19.3}], "SiH4*": [{"step": "SiH4* → SiH3* + H*", "rev-vdW-DF2": [-0.36, 0.09, 12.0, 12.1, 12.2], "r²SCAN+rVV10": [-0.41, 0.17, 11.1, 11.4, 11.6], "optB88-vdW": [-0.27, 0.07, 12.2, 12.3, 12.4], "RPBE": [-0.25, 0.11, 11.7, 11.9, 12.0], "bonds_at_the_saddle": "Si–H 1.93 Å", "log10_prefactor": 12.9}, {"step": "SiH4* → SiH4(g)", "rev-vdW-DF2": [1.07, 1.07, 4.8, 6.7, 8.0], "r²SCAN+rVV10": [1.32, 1.32, 2.1, 4.5, 6.1], "optB88-vdW": [0.95, 0.95, 6.0, 7.7, 8.9], "RPBE": [0.51, 0.51, 10.7, 11.6, 12.1], "log10_prefactor": 16.1}], "CO*": [{"step": "CO* → CO(g)", "values": "as above"}, {"step": "CO* → C* + O*", "rev-vdW-DF2": [1.45, 2.74, -16.5, -11.6, -8.1], "r²SCAN+rVV10": [1.52, 2.84, -17.6, -12.5, -8.9], "optB88-vdW": [1.36, 2.79, -17.1, -12.0, -8.5], "RPBE": [2.04, 3.03, -19.7, -14.2, -10.3], "bonds_at_the_saddle": "C–O 1.86 Å", "log10_prefactor": 12.5}], "NO*": [{"step": "NO* → N* + O*", "rev-vdW-DF2": [-1.33, 0.94, 2.4, 4.0, 5.2], "r²SCAN+rVV10": [-1.61, 0.88, 3.0, 4.5, 5.6], "optB88-vdW": [-1.51, 0.87, 3.1, 4.6, 5.7], "RPBE": [-0.88, 1.24, -0.8, 1.4, 2.9], "bonds_at_the_saddle": "N–O 1.62 Å", "log10_prefactor": 12.3}, {"step": "NO* → NO(g)", "values": "as above"}]}, "the_precursor_alone": {"about": "One dose and purge of the precursor on the clean face at 400 °C, in rev-vdW-DF2's simulation.", "gases_given_off_less_taken_up_per_nm2": {"CO(g)": 100, "Co(CO)3(NO)(g)": -34, "NO(g)": 20, "N2(g)": 6.7, "CO2(g)": 1.1}, "left_on_each_nm2": {"O*": 12, "Co*": 0.12}, "one_of_its_routes": "Co(CO)3(NO)(g) → Co(s) + 3 CO(g) + NO(g)", "steps": [{"step": "Co(CO)3(NO)(g) → Co(CO)3(NO)*", "values": "as above"}, {"step": "Co(CO)3(NO)* → Co(CO)2(NO)* + CO*", "values": "as above"}, {"step": "Co(CO)2(NO)* → Co(CO)(NO)* + CO*", "values": "as above"}, {"step": "Co(CO)(NO)* → Co(NO)* + CO*", "values": "as above"}, {"step": "Co(NO)* → Co* + NO*", "values": "as above"}, {"step": "CO* → CO(g)", "times": "3", "values": "as above"}, {"step": "NO* → NO(g)", "values": "as above"}, {"step": "Co* → Co(s)", "values": "as above"}]}, "by_thermodynamics": {"Co(CO)3(NO)": {"reaction": "13/2 CoSi(s) + Co(CO)3(NO)(g) → 15/4 Co2Si(s) + 1/4 Si3N4(s) + 2 SiO2(s) + 3 C(s)", "electronic energy, and free energy at 200, 300 and 400 °C with each gas at 1 bar, in eV": {"rev-vdW-DF2": [-11.88, -10.16, -9.83, -9.49], "r²SCAN+rVV10": [-13.62, -11.89, -11.56, -11.22], "optB88-vdW": [-12.88, -11.16, -10.83, -10.49], "RPBE": [-9.12, -7.4, -7.07, -6.73]}}, "SiH4": {"reaction": "CoSi(s) + SiH4(g) → CoSi2(s) + 2 H2(g)", "electronic energy, and free energy at 200, 300 and 400 °C with each gas at 1 bar, in eV": {"rev-vdW-DF2": [-0.4, -0.92, -1.02, -1.12], "r²SCAN+rVV10": [-0.43, -0.95, -1.04, -1.14], "optB88-vdW": [-0.32, -0.84, -0.93, -1.04], "RPBE": [-0.15, -0.67, -0.77, -0.87]}}}, "decomposition_in_the_gas": {"method": "Single points in Gaussian bases in our DFT code, on PBE0-D3(BJ) structures, for the single steps that a search with the learned potential OrbMol-v2 found likeliest. Saddles have transition-state theory's rates, and bonds that break without one a ceiling, from rejoining at every collision. The rates are for 10 Pa of the vapour in 100 Pa of N2, and are forward ones alone, so less is lost where the products rejoin. Surfaces, chains and routes of several steps aren't counted, and can be far faster. Against 5 measured rates of silanes' and aluminium alkyls' eliminations at high pressure, the rates were off by a mean factor of 18.1 in ωB97M-V, 19.8 in PBE0-D3(BJ) and 86.0 in r²SCAN-D4. As free-energy barriers, in ωB97M-V, 8 differences between them of over 0.2 eV (0.68 on average) were 29% off, and 100% had the right sign. So ωB97M-V missed our pass mark (tenfold, with differences under 50% off and 85% right in sign). No transition metal's rate was checked, nor the slowing at low pressure. These rates aren't in the simulation.", "Co(CO)3(NO)": {"fastest_at_400_°C": "Co(CO)3(NO) → Co(CO)2(NO) + CO", "doubts": ["Some of these results are doubtful; see the notes after them."], "log10 of a ceiling on the calculated channels' forward rate per second at 200, 300 and 400 °C": {"ωB97M-V": [3.1, 4.5, 5.4], "PBE0-D3(BJ)": [1.3, 3.2, 4.4], "r²SCAN-D4": [-2.5, 0.6, 2.5], "ωB97M(2)": [-10.8, -5.6, -2.1]}, "notes_on_the_results": {"doubts": ["The energy of Co(CO)3(NO) → Co(CO)2(NO) + CO by ωB97M(2) lies 78 kJ/mol outside the other functionals' 125 to 198 (all electronic). Either side may be wrong.", "CCSD(T)'s energy of Co(CO)3(NO) → Co(CO)2(NO) + CO isn't given, as its restricted orbitals can't hold opposed spins."]}}, "SiH4": {"fastest_at_400_°C": "SiH4 → SiH2 + H2", "doubts": ["This molecule is one of the check's. At 837 °C and high pressure, ωB97M-V's rate for single molecules is 7.4 times too slow."], "log10 of the calculated channels' forward rate per second at 200, 300 and 400 °C": {"ωB97M-V": [-13.9, -9.4, -6.3], "PBE0-D3(BJ)": [-14.8, -10.2, -6.9], "r²SCAN-D4": [-15.2, -10.5, -7.2], "ωB97M(2)": [-14.9, -10.2, -7.0], "CCSD(T)": [-14.4, -9.8, -6.7]}}}}, "simulated_growth": {"about": "Simulated every 25 °C. Growth is the metal's atoms a nm² in the last cycle, and counts from 0.15. It's unlimited, as in chemical vapour deposition, if it's over 30 or if a dose of the precursor by itself still deposits over a quarter as much after 200 to 1,900 s of it, on the shared steps, which lack any traps or routes that this cycle's add. That deposit may then still be changing, by tenfold or more. What one reactant deposits otherwise is named at about that share, and etching is a net loss of the metal. Such rates assume an endless supply of gas. Self-limited growth needn't be saturated, since the cycle may clear the residues that stop a reactant by itself. A window is where growth is self-limited, the metal's share of the deposit is within 9 at.% of the film's, the precursor doesn't go on depositing with its residues, and no foreign solid is named. One is named only if it's favoured at the end of every dose (in unlimited growth, of the precursor's), among the elements and the incomplete set of compounds, nearly all binary, that were calculated. The face also has to hold over one atom a nm² of each of its foreign elements, even if only in whole ligands, so a solid may be favoured within a window too. Of several, the one that gains most for each of its atoms is named, though another may be more stable. Where the cycles swing, and no solid passes that test in all of them, one that passes it in over half of them is named. Here the precursor by itself gets up to 2,900 s, which end in up to 600 doses of 2 s. Wherever growth passed those tests as self-limited, up to five cycles were also run with the precursor's dose 100 times as long, and likewise with that of any co-reactant with Al or Zn. The precursor's part of a deposit is its metal, and that co-reactant's is all the rest. Unless that part was then under 4.5 atoms a nm², or under 7.5 times the usual growth, whole runs followed with the dose 10 and 100 times as long, and one that swings gives its mean. A rise from one length to the next is steep if each usual dose's length adds over 0.15 atoms a nm², and over a quarter of the usual growth. Growth doesn't count as self-limited where that part passes 45 atoms a nm² (80 for the precursor on a metal, with a co-reactant of Si or B, or with one of Al or Zn where the precursor alone deposits under 0.15) with or after a steep rise, even if it then levels off. Where the hundredfold dose gave under 45, but over 13.5 and over 22.5 times the usual growth, a dose 1,000 times as long was run too, which counts only if its own rise is steep. All those runs start from the clean face, which a longer dose can poison sooner, so a rise can be missed. The amounts are given up to 400 °C, and not for the further runs. All four functionals put every checked deposition from a halide, a carbonyl or RuO4 too far uphill, by about half of its enthalpy's mean size, so a lack of growth, or etching, may be false even where they agree.", "doubt": "Any metal from the precursor by itself grows at this compound face's rates, though it would soon cover the face, so such growth may be false. The precursor's carbon has no sink in the model's main runs, so any that stays shuts the face, and limits the growth by assumption. A lack of deposition by the precursor alone, or a window's upper end, is therefore no sign that it's stable. In the other limit, if its carbon can also become graphite with no barrier, which may be too easy, the precursor alone first goes on depositing at 200 °C in rev-vdW-DF2. Only bare C atoms and chains become graphite, so any other fragments can jam the face, and delay that by over 100 K. Growth counts as self-limited at 250 to 475 °C in RPBE, though it's unlimited at a lower temperature. Only thresholds tell the two apart, so it may still rise in step with the dose. In rev-vdW-DF2 at 375 to 400 °C a dose converts or removes nearly all of the main solid in the one layer within reach, so with a deeper reach it might go on. Near or below the simulated amounts of O*, DFT's layers rebuild the face or react, so their saturation is unsure, and a real face may go on reacting.", "rev-vdW-DF2": {"outcomes": {"50 to 175 °C": "no growth of CoSi, with solid Si3N4 favoured", "225 °C": "self-limited growth, off the film's composition, with solid SiO2 favoured", "275 to 350 °C": "unlimited growth, off the film's composition, with solid SiO2 favoured", "375 to 600 °C": "unlimited growth, off the film's composition, with solid SiO2 favoured; a dose converts or removes nearly all of the main solid within reach, so the amounts may depend on that assumed depth"}, "°C": [100, 150, 200, 250, 350, 400], "Co in a cycle": [0, 0.065, 0.12, 2.6, 4.4, 6.9, 9.1], "Si in a cycle": [0, 0.13, 0.24, 5.3, 8.7, 14, 18], "Co from the precursor alone, with no sink for its carbon": [0, 0, 0.0068, 0.53, 1.5, 2.2, 2.9], "the same if its residues can form solids": [0, 0.0092, 0.42, 1.2, 1.5, 2.2, 2.9], "Co from the precursor alone, if its residues can form solids, and its carbon graphite, with no barrier": [0, 0.0092, 0.41, 1.2, 1.5, 2.2, 2.9], "atoms a nm² in a cycle with longer doses of Co(CO)3(NO)": {"250 °C": {"times as long": [1, 10, 100], "Co": [2.6, 15, 120], "Si": [5.3, 30, 250]}}, "still_changing_in_the_last_cycle": "125 and 175 to 200 °C", "earlier_cycles_that_did_grow_where_the_last_doesn't,_if_ten_or_more": {"175 °C": 29, "200 °C": 92}, "C left in broken ligands by its first dose": [0, 0, 0, 0, 0, 0, 0], "at_200_°C_where_the_cycles_give_no_growth": {"left_on_each_nm2": {"Si*": 15, "O*": 12, "N*": 0.76}, "most_limiting_step": "NO* → NO(g), in the dose and purge of Co(CO)3(NO). Its barrier on the bare face is 2.54 eV. Made ten times faster both ways, it raises the growth a few cycles later from 0.11 to 2.8, the most of 24 tried that pile up no residue. Over the last 20 of 200 more cycles the mean growth is 4.1 with that haste, and 0.06 without."}}, "r²SCAN+rVV10": {"outcomes": {"50 to 175 °C": "no growth of CoSi, with solid Si3N4 favoured", "200 to 225 °C": "no growth of CoSi, with solid Si3N4 favoured; the precursor by itself deposits more if its residues can form Co3O4", "600 to 650 °C": "unlimited growth, off the film's composition, with solid SiO2 favoured; a dose converts or removes nearly all of the main solid within reach, so the amounts may depend on that assumed depth; the precursor by itself deposits more if its residues can form CoO"}, "°C": [100, 150, 200, 250, 350, 400], "Co in a cycle": [0, 0.016, 0.038, 0.055, 18, 32], "Si in a cycle": [0, 0.033, 0.077, 36, 65], "Co from the precursor alone, with no sink for its carbon": [0, 0, 0.02, 0.022, 0.1, 12, 15], "the same if its residues can form solids": [0, 0, 0.49], "Co from the precursor alone, if its residues can form solids, and its carbon graphite, with no barrier": [0, 0, 0.49], "atoms a nm² in a cycle with longer doses of Co(CO)3(NO)": {"300 °C": {"times as long": [1, 10, 100], "Co": [140, 1400], "Si": [290, 2700]}}, "still_changing_in_the_last_cycle": "225 to 300 °C", "earlier_cycles_that_did_grow_where_the_last_doesn't,_if_ten_or_more": {"250 °C": 33, "275 °C": 81}, "C left in broken ligands by its first dose": [0, 0, 0, 0, 0, 0, 0], "at_275_°C_where_the_cycles_give_no_growth": {"left_on_each_nm2": {"Si*": 15, "O*": 12, "N*": 0.48}, "most_limiting_step": "NO* → NO(g), in the dose and purge of Co(CO)3(NO). Its barrier on the bare face is 2.53 eV. Made ten times faster both ways, it raises the growth a few cycles later from 0.11 to 0.2, the most of 18 tried that pile up no residue. Over the last 20 of 200 more cycles the mean growth is 31 with that haste, and 0.065 without."}}, "optB88-vdW": {"outcomes": {"50 to 150 °C": "no growth of CoSi, with solid Si3N4 favoured", "400 to 575 °C": "growth, off the film's composition, with solid SiO2 favoured; the deposit rises steeply with a longer dose of Co(CO)3(NO), to several layers", "600 to 650 °C": "growth, off the film's composition, with solid SiO2 favoured; a dose converts or removes nearly all of the main solid within reach, so the amounts may depend on that assumed depth; the deposit rises steeply with a longer dose of Co(CO)3(NO), to several layers"}, "°C": [100, 150, 200, 250, 350, 400], "Co in a cycle": [0, 0.0066, 0.035, 0.16, 1.4, 1.9, 2.7], "Si in a cycle": [0, 0.013, 0.069, 0.32, 2.8, 3.8, 5.3], "Co from the precursor alone, with no sink for its carbon": [0, 0.0059, 0, 0.023, 0.17, 0.32, 0.39], "the same if its residues can form solids": [0, 0.0092, 1.4, 1.1, 0.87, 0.74, 0.66], "Co from the precursor alone, if its residues can form solids, and its carbon graphite, with no barrier": [0, 0.0092, 1.4, 1.1, 0.87, 0.74, 0.66], "atoms a nm² in a cycle with longer doses of Co(CO)3(NO)": {"250 °C, where a longer dose's amounts are still changing": {"times as long": [1, 10, 100], "Co": [0.16, 0.37, 2.7], "Si": [0.32, 0.74, 5.5]}, "275 °C": {"times as long": [1, 10, 100], "Co": [0.55, 1.6, 13], "Si": [1.1, 3.3, 26]}, "300 °C": {"times as long": [1, 10, 100, 1000], "Co": [1.4, 7.7, 39, 270], "Si": [2.8, 15, 77, 540]}, "325 °C": {"times as long": [1, 10, 100], "Co": [1.6, 8.6, 52], "Si": [3.2, 17, 100]}, "350 °C": {"times as long": [1, 10, 100], "Co": [1.9, 9.7, 57], "Si": [3.8, 19, 110]}, "375 °C": {"times as long": [1, 10, 100], "Co": [2.2, 59], "Si": [4.4, 21, 120]}, "400 °C": {"times as long": [1, 10, 100], "Co": [2.7, 12, 62], "Si": [5.3, 24, 120]}}, "still_changing_in_the_last_cycle": "150 and 200 to 275 °C", "earlier_cycles_that_did_grow_where_the_last_doesn't,_if_ten_or_more": {"225 °C": 52}, "C left in broken ligands by its first dose": [0, 0, 0, 0, 0, 0, 0], "at_225_°C_where_the_cycles_give_no_growth": {"left_on_each_nm2": {"Si*": 15, "N*": 1.7}, "most_limiting_step": "NO* → NO(g), in the dose and purge of Co(CO)3(NO). Its barrier on the bare face is 2.47 eV. Made ten times faster both ways, it raises the growth a few cycles later from 0.052 to 1.2, the most of 20 tried that pile up no residue. Over the last 20 of 200 more cycles the mean growth is 0.46 with that haste, and 0.029 without."}}, "RPBE": {"outcomes": {"50 to 200 °C": "no growth of CoSi, with solid Si3N4 favoured", "225 °C": "unlimited growth, off the film's composition, with solid Si3N4 favoured", "250 to 275 °C": "self-limited growth, off the film's composition, with solid Si3N4 favoured", "300 to 475 °C": "self-limited growth, off the film's composition, with solid SiO2 favoured", "500 to 650 °C": "unlimited growth, off the film's composition, with solid SiO2 favoured"}, "°C": [100, 150, 200, 250, 350, 400], "Co in a cycle": [0.034, 0.042, 0.14, 0.59, 0.85, 0.88, 0.9], "Si in a cycle": [0.068, 0.084, 0.29, 1.2, 1.7, 1.8, 1.8], "Co from the precursor alone, with no sink for its carbon": [0.032, 0.041, 0.072, 0.13, 0.15, 0.16, 0.18], "the same if its residues can form solids": [0.032, 0.042, 0.087, 0.13, 0.15, 0.16, 0.18], "Co from the precursor alone, if its residues can form solids, and its carbon graphite, with no barrier": [0.032, 0.042, 0.087, 0.13, 0.15, 0.16, 0.18], "atoms a nm² in a cycle with longer doses of Co(CO)3(NO)": {"250 °C": {"times as long": [1, 10, 100], "Co": [0.59, 2.0, 13], "Si": [1.2, 4.1, 25]}, "275 °C": {"times as long": [1, 10, 100], "Co": [0.76, 2.6, 15], "Si": [1.5, 5.2, 30]}, "300 °C": {"times as long": [1, 10, 100], "Co": [0.85, 2.9, 16], "Si": [1.7, 5.8, 33]}, "325 °C": {"times as long": [1, 10, 100], "Co": [0.87, 3.2, 18], "Si": [1.7, 6.3, 35]}, "350 °C": {"times as long": [1, 10, 100], "Co": [0.88, 3.4, 19], "Si": [1.8, 6.8, 38]}, "375 °C": {"times as long": [1, 10, 100, 1000], "Co": [0.87, 3.5, 20, 170], "Si": [1.7, 7.0, 40, 350]}, "400 °C": {"times as long": [1, 10, 100, 1000], "Co": [0.9, 3.7, 190], "Si": [1.8, 7.5, 370]}}, "still_changing_in_the_last_cycle": "50 °C", "earlier_cycles_that_did_grow_where_the_last_doesn't,_if_ten_or_more": {"175 °C": 13}, "C left in broken ligands by its first dose": [0, 0, 0, 0, 0, 0, 0], "at_200_°C_where_the_cycles_give_no_growth": {"left_on_each_nm2": {"Si*": 14, "N*": 4.9, "O*": 1.4, "NO*": 0.97}, "most_limiting_step": "None was confirmed. Making 2 N* → N2* ten times faster both ways raises the growth a few cycles later from 0.14 to 0.23, the most of 29 tried that pile up no residue, but that gain fades. Over the last 20 of 200 more cycles the mean growth is 0.21 with that haste, and 0.14 without. No other step was followed so long."}}, "rev-vdW-DF2, if every adsorbate crowds every other": {"50 to 75 °C": "no growth of CoSi, with solid Si3N4 favoured", "100 to 125 °C": "no growth of CoSi, with solid SiO2 favoured", "150 °C": "the equations couldn't be integrated", "175 °C": "no growth of CoSi", "200 °C": "growth, off the film's composition, with solid Si3N4 favoured; the deposit rises steeply with a longer dose of Co(CO)3(NO), to several layers", "225 to 250 °C": "growth, off the film's composition, with solid Si3N4 favoured; a dose converts or removes nearly all of the main solid within reach, so the amounts may depend on that assumed depth; the deposit rises steeply with a longer dose of Co(CO)3(NO), to several layers", "275 to 325 °C": "growth, off the film's composition; a dose converts or removes nearly all of the main solid within reach, so the amounts may depend on that assumed depth; the deposit rises steeply with a longer dose of Co(CO)3(NO), to several layers", "350 °C": "growth, off the film's composition; the deposit rises steeply with a longer dose of Co(CO)3(NO), to several layers", "375 to 600 °C": "no growth of CoSi"}}, "one_simulated_cycle": {"about": "Cycle 83 of rev-vdW-DF2's simulation at 250 °C, on each nm². Only the largest amounts are given.", "doses": [{"dose": "Co(CO)3(NO)", "gases_given_off_less_taken_up": {"CO(g)": 7.9, "Co(CO)3(NO)(g)": -2.6, "NO(g)": 2.6, "CO2(g)": 0.013, "N2(g)": 0.0096}, "left_after_its_purge": {"Si*": 13, "O*": 13, "N*": 0.23}, "change_in_solids": {"CoSi(s)": 2.7, "CoSi2(s)": -0.061}}, {"dose": "SiH4", "gases_given_off_less_taken_up": {"H2(g)": 11, "SiH4(g)": -5.3, "H2O(g)": 0.03, "N2(g)": 0.012}, "left_after_its_purge": {"Si*": 15, "O*": 12, "N*": 0.2}, "change_in_solids": {"CoSi2(s)": 2.7, "CoSi(s)": -2.7}}]}, "simulated_window_up_to_400_°C": {"rev-vdW-DF2": "none", "r²SCAN+rVV10": "none", "optB88-vdW": "none", "RPBE": "none", "agreement": "No functional has one.", "rev-vdW-DF2, if every adsorbate crowds every other": "none", "self-limited growth, without the window's other conditions": {"rev-vdW-DF2": "225 °C", "r²SCAN+rVV10": "none", "optB88-vdW": "250 to 300 °C", "RPBE": "250 to 400 °C"}}}